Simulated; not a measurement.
{"formula": "PbLuCuSe3", "space_group": "Cmcm", "property": "effective masses", "method": {"name": "r²SCAN without spin–orbit coupling or phonons, as the bare bands' conductivity masses, averaged over each edge's carriers at 300 K", "program": "The DFT code and BoltzTraP2 26.3.1", "known_error": "Without spin–orbit coupling, masses in compounds of Tl, Pb, Bi, Po or At can be far off, and in our tests on two lead chalcogenides were about four times the measured ones or more."}, "notes": ["A carrier's mass is the harmonic mean over directions.", "The distance to the next band is the least at one k-point, among the states within 0.1 eV of the edge.", "Spin–orbit coupling on its heavy atoms can change the masses markedly.", "Coordinates of k are in the reciprocal axes of the conventional cell.", "The remaining notes are on the crystal's structure and ground state.", "r²SCAN puts Cu's and Ag's filled d levels too high, so such a compound's gap is typically 0.6 to 1.1 eV too narrow, and can close.", "With spin–orbit coupling a gap in r²SCAN is usually too narrow, so it needn't be nearer the real one than the gap without."], "values": {"electron_mass_mₑ": 0.51, "electron_masses_by_direction_mₑ": {"along a": 0.41, "along b": 0.49, "along c": 0.71}, "electron_density_of_states_mass_mₑ": 1.6, "effective_density_of_conduction_states_at_300_K_per_cm3": 5e+19, "conduction_bottom_at": "near k = (0.37, 1, 0)", "distance_to_the_next_conduction_band_eV": 0.29, "hole_mass_mₑ": 0.82, "hole_masses_by_direction_mₑ": {"along a": 0.39, "along c": 1.4, "along b": 2.3}, "hole_density_of_states_mass_mₑ": 1.1, "effective_density_of_valence_states_at_300_K_per_cm3": 3.1e+19, "valence_top_at": "zone-boundary point k = (0, 1, 0)", "distance_to_the_next_valence_band_eV": 0.05}, "structure": {"cell": {"a": 4.012, "b": 13.524, "c": 10.418}, "sites": [["Pb", "4c", 0, 0.2432, 0.25], ["Lu", "4a", 0, 0, 0], ["Cu", "4c", 0, 0.5311, 0.25], ["Se", "4c", 0, 0.922, 0.25], ["Se", "8f", 0, 0.362, 0.5622]], "relaxed_in": "r²SCAN", "starting_structure": "a calculated one from the Materials Project"}, "ground_state": {"method": "r²SCAN", "program": "dft", "energy_above_hull_meV_per_atom": 0, "magnetic_order": "none"}, "run_times": {"this_property": ["r²SCAN single point with band energies, 2 runs (12 atoms, 48 k-points): 8 s (bands at 1 k-point) and 20 s (bands at 48 k-points) on 4 vCPUs (AMD EPYC).", "r²SCAN single point with band energies, 5 runs (12 atoms, 48 k-points): from 18 s (bands at 245 k-points) to 25 s (bands at 320 k-points) on 16 vCPUs (AMD EPYC), summing to 1.8 min.", "BoltzTraP2, band interpolation and Boltzmann transport (12 atoms, 6 bands, 766 irreducible k-points): 17 s on 4 vCPUs (Intel Xeon).", "Together these used 32 vCPU-minutes."]}}